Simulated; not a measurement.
{"formula": "TbTaO4", "space_group": "C2/c", "property": "large polarons", "method": {"name": "r²SCAN, by Fröhlich's model and Feynman's solution of it, from the band masses, the Born charges and the vibrations at Γ", "program": "our DFT code", "known_error": "In our tests on six simple semiconductors and halides, the electrons' coupling lay within 20% of the value that follows from measurements in five (listed by Devreese, arXiv:cond-mat/0004497) and was half of it in CuCl (whose measured phonon we took from memory), and holes, edges of d or f bands and compounds of Pb, Bi or Po weren't tested; none of those tests used our PAW files with 4f in the core."}, "notes": ["Spin–orbit coupling is left out. Where an edge is made of the levels of Ta, other than s levels, it can change that carrier's mass severalfold, and the other values change with the mass.", "With 4f held in the core, the band edges are those of the other electrons, and the real crystal may have a 4f level between them.", "Masses are in electron masses, at the polar phonons' energy from each band edge, and α is the Fröhlich coupling. The model leaves out short-range forces, which can trap a carrier whatever its α.", "Here k is in the reciprocal vectors of the cell that is given.", "The remaining notes are on the crystal's structure and ground state.", "Tb is calculated as trivalent, with its 4f electrons held in the core, so their moment and levels are left out. Its PAW file is pslibrary's, regenerated with an added f projector that was set by agreement with VASP.", "Tb's filled 4f level can really lie above the anions' bands, and narrow the gap greatly.", "The gap in r²SCAN is usually too narrow, unless a real 4f level lies inside it.", "The ground state's values with spin–orbit coupling are our DFT code's without it, plus the changes that VASP finds in r²SCAN, since our DFT code can't add it with our PAW files that hold 4f electrons in the core."], "structure": {"cell": {"a": 7.01, "b": 10.995, "c": 5.07, "beta": 130.61}, "sites": [["Tb", "4e", 0, 0.1313, 0.25], ["Ta", "4e", 0, 0.6017, 0.25], ["O", "8f", 0.1564, 0.2905, 0.6602], ["O", "8f", 0.2421, 0.4686, 0.21]], "relaxed_in": "r²SCAN", "starting_structure": "a calculated one from the Materials Project"}, "values": {"electron_frohlich_coupling": null, "electron_polaron_binding_meV": null, "electron_polaron_mass_m_e": null, "hole_frohlich_coupling": 3.96, "hole_polaron_binding_meV": 281, "hole_polaron_mass_m_e": 6.9, "mean_longitudinal_polar_phonon_meV": 67}, "ground_state": {"method": "r²SCAN", "program": "our DFT code", "energy_above_hull_meV_per_atom": 0, "magnetic_order_without_4f_moments": "none"}, "notes_on_the_results": {"notes": ["ε∞ is 4.31 and ε₀ is 18.7, and 1/ε∞ − 1/ε₀, as a mean over directions, is 0.175. The longitudinal polar modes that screen most lie between 32 and 102 meV. One mean stands for them only roughly.", "Electrons, at the zone-boundary point k = (0, 1, 0): the conductivity mass is 1.4, and α uses ⟨√m⟩² = 1.4. Summed over the polar modes, α is 3.07, and with a mean phonon of 67 meV the length √(ħ/2mω) is 6.3 Å. The polaron is bound by 214 meV, and its mass is 2.8. None of these numbers for the electrons counts as a value, since in r²SCAN another valley at a point near k = (0.09, 0, 0.36), or a flat stretch of the band, lies within 0.05 eV of their edge, and the model leaves that out.", "Holes, at Γ: the conductivity mass is 2.3, and α uses ⟨√m⟩² = 2.4. Summed over the polar modes, α is 3.96, and with a mean phonon of 67 meV the length √(ħ/2mω) is 4.9 Å. The polaron is bound by 281 meV, and its mass is 6.9. With the band's anisotropy, the coupling adds to the polaron's mass, to first order, as α = 4.84 would in a round band. By direction and band, the masses run from about 0.93 to 6.0 or more, so one mass stands for them only roughly. So heavy a carrier, with so short a length, may really be a small polaron, which this model doesn't describe. The band is no ellipsoid, and by a rough estimate its warping could change the polaron's mass by a tenth to a fifth. Another valley at a point near k = (0.35, 1, −0.37), 0.13 eV further from the gap, is left out.", "Each band within 0.12 eV of an edge is calculated out to 0.4 Å⁻¹ from it, and interpolated smoothly between the calculated directions. The conductivity mass is from the carriers' mean squared speed in those bands, by Boltzmann's weights. Their kT is set to two fifths of the phonons' energy, so that a parabolic band's current would be carried at that energy.", "For the coupling and the range of masses, a band is taken as a parabola in each direction, which understates α and the polaron's mass where it flattens further out. Where it doesn't reach the phonons' energy, the parabola is fitted where it comes nearest to that, and is rough. In the coupling, a split-off band counts by its Boltzmann factor at 300 K, or is left out if it's over 0.04 eV away and flat in some direction. A polaron's mass is the conductivity mass times the factor that Feynman's whole solution gives for the ellipsoid that best fits its band."]}, "run_times": {"this_property": ["Our DFT code, r²SCAN DFPT Γ-point phonons, permittivity and Born charges with their ground state (12 atoms, 75 k-points, 144-point k-mesh for the field's response in a reduced basis, 672-point k-mesh for the sum of the electric susceptibility): 3.7 min on 16 vCPUs (AMD EPYC).", "Our DFT code, r²SCAN single point with band energies, 6 runs (12 atoms, 75 k-points): from 8 s (bands at 10 k-points) to 26 s (bands at 105 k-points) on 4 vCPUs (Intel Xeon), summing to 83 s.", "Together these used 64 vCPU-minutes."]}}